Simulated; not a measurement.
{"formula": "K2Hg3Sn2S8", "space_group": "Aea2", "property": "the band gap in LAK, TASK, mTASK or HLE17, semilocal stand-ins for a hybrid", "method": {"name": "a meta-GGA made for gaps, starting from the crystal as relaxed in r²SCAN+rVV10", "program": "VASP 6.6.1", "settings": {"functional": "TASK"}, "run_in": "TASK", "in_general": "Each meta-GGA is self-consistent on the ground state's structure and magnetic order, without spin–orbit coupling. Against measured gaps, our mean signed errors for s–p semiconductors and for insulators over 4.5 eV were: TASK +0.1 and −0.5 eV, mTASK +0.4 and +0.5, LAK −0.2 and −2.4, HLE17 −0.3 and −1.7, and r²SCAN −0.6 and −2.5. All were low for oxides with empty d shells, and TASK averaged −0.7 in oxides and fluorides. VASP gives the levels, and our own scripts find the band edges. Any check in GPAW calls Libxc through a wrapper of our own for LAK and HLE17, and makes some of its PAW files afresh."}, "structure": {"cell": {"a": 19.596, "b": 9.959, "c": 8.32}, "sites": [["K", "8b", 0.1203, 0.213, 0], ["Hg", "4a", 0, 0, 0.3497], ["Hg", "8b", 0.2448, 0.4648, 0.1837], ["Sn", "8b", 0.1315, 0.2188, 0.5017], ["S", "8b", 0.0275, 0.2308, 0.3432], ["S", "8b", 0.124, 0.0163, 0.6608], ["S", "8b", 0.1331, 0.4212, 0.6614], ["S", "8b", 0.2308, 0.2158, 0.343]], "relaxed_in": "r²SCAN+rVV10", "starting_structure": "a measured one from the Crystallography Open Database"}, "values": {"band_gap_in_TASK_in_eV": 2.24, "excess_of_the_least_direct_gap_over_the_band_gap_in_TASK_in_eV": 0.65}, "notes_on_the_results": {"notes": ["Band gap in TASK, by VASP, on the structure that r²SCAN+rVV10 gave: 2.24 eV, indirect, from the zone-boundary point k = (0, 1, 0) to Γ. The least direct gap is 2.89 eV, at Γ. Here k is in the reciprocal axes of the conventional cell.", "Band gap in r²SCAN+rVV10 itself, by our DFT code in the ground state: 1.55 eV, indirect, from the zone-boundary point k = (0, 1, 0) to Γ."]}, "run_times": {"this_calculation": ["VASP, TASK ground state and band-edge search (30 atoms, 16 k-points): 54 min on 16 vCPUs (AMD EPYC)."]}}